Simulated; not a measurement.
{"title": "Selective deposition: H₂ [hydrogen] on what MoCp₂H₂ [bis(cyclopentadienyl)dihydridomolybdenum] leaves on amorphous WO₃ with 4.1 OH per nm² (a model of tungsten's native oxide)", "notation": "A star marks what is bound to the surface. Cp is cyclopentadienyl. Where an atom is called the face's, it may be the fragment's.", "series": [{"series": "Selective deposition: H₂ [hydrogen] on what MoCp₂H₂ [bis(cyclopentadienyl)dihydridomolybdenum] leaves on each surface", "what_changes": "the surface"}, {"series": "Selective deposition: H₂ [hydrogen] on what each precursor leaves on amorphous WO₃ with 4.1 OH per nm² (a model of tungsten's native oxide)", "what_changes": "the precursor"}, {"series": "Selective deposition: each co-reactant on what MoCp₂H₂ [bis(cyclopentadienyl)dihydridomolybdenum] leaves on amorphous WO₃ with 4.1 OH per nm² (a model of tungsten's native oxide)", "what_changes": "the co-reactant"}], "method": {"slab": "The slab is a free film of fixed area, which a learned potential quenched from the melt, gave three split water molecules on top, and annealed. r²SCAN+rVV10 then relaxed it, and found no lower form in three anneals of 2 ps from 700 K. Its lower part is held, and its back is bare. It carries the product of the fastest first reaction that was found, O–H* + MoCp₂H₂ → O–MoH₂(C₅H₅)* + CpH. For this record DFT relaxed all but the 41 held atoms of the slab's 117 (MoW₂₄C₅H₁₂O₇₅), in a periodic cell of 13.00 by 13.00 Å at 120° (1.46 nm²) that is 30 Å high.", "dft": "Plane-wave PAW DFT, with a cutoff of 540 eV (around which the plane waves fade out), the Γ point alone, Gaussian smearing of 0.01 eV and a dipole correction. Each gas is one molecule in a box, at the same cutoff. Structures were converged on r²SCAN+rVV10's own forces, to 0.03 eV/Å unless a doubt says otherwise, by our optimiser, in which a learned potential only chooses the next point. Each energy is then a single point with a search for lower electronic states, magnetic ones included. The values in HSE06-D3(BJ), optB88-vdW and rev-vdW-DF2 are such single points on r²SCAN+rVV10's structures, and not those methods' own minima or saddles. ωB97M-V was run only where r²SCAN+rVV10 gives the slab a gap of over 1.2 eV in all the states concerned.", "search_for_poses": "The bound state is the lowest unreacted one that the searches for reactions met, so only places near the reacting sites were tried.", "search_for_reactions": "The sorts of reaction were chosen by rule, from the molecule's groups and the face's sites. Each was searched with the potential PET-MAD (PET-MAD-S 1.6, learned from r²SCAN without spin), with D3(BJ) added, from many docked starts at a few sites of each kind, by climbing from half-made bonds and by driving them. A second search with a learned potential proposed further paths. DFT followed the likeliest paths of the likeliest sorts, going by their tops and by how firmly their products are held. A product is its own path's, where one was joined, and a lower one may lie at another site. A saddle has a negative curvature in DFT, and was followed down on both sides unless its outcome says otherwise. No barrier was searched for between the gas, the bound state and a path's own start. A lower path, or another reaction altogether, may exist.", "states": "All of these are r²SCAN+rVV10's, unless a key names another method. An atom's number is its place in the cell, and a bonded neighbour is any atom within about 1.3 times the sum of the covalent radii, which at a saddle can be a mere contact. An imaginary wavenumber is from DFT's curvature along a direction that the optimiser's model gave, so its size is a lower limit. Atoms' moments are Hirshfeld's. A slab's gap and edges are those of the whole thin slab at its k-points, surface states and underside included, so they aren't the material's own. Where a molecule has no bound empty level, its LUMO is a state of its box. The dipole is the whole cell's, and is positive where its positive end is on top. Lists of vibrations hold the other atoms still, and so can give a smaller imaginary one. Positions are those of the molecule and the atoms that hold it, with the vacuum along +z."}, "known_errors": ["This method's transition states missed our check against measurements: r²SCAN+rVV10 put 18 of 19, mostly of small molecules on silicon and metals, lower against the gas than experiments do, and was off by 0.38 eV on average (76% of their mean size, or 3.7 decades in a rate at 250 °C), and rev-vdW-DF2 by 0.30 eV (59%). A second check judged r²SCAN+rVV10's mean errors by pass marks that we fixed beforehand. Its measurements are mostly of small molecules, and its desorptions mostly of weakly bound ones, near 200 K. The 55 free-energy barriers to desorption from metals were 22% off, mostly too high, which passes, but is no better than guessing one value for all (rev-vdW-DF2 was 30% off, mostly too low, and misses). Without Au and Ag r²SCAN+rVV10's error is 32%, which would miss. The 31 on bare oxides and graphite were 18% off, which passes (rev-vdW-DF2 was 29% off, and misses). The 20 prefactors of desorption were 1.5 decades off, mostly too high, which only just passes, but is no better than guessing one value for all. The 16 free-energy barriers to a first reaction on metals were 26% off, mostly too low, which misses (rev-vdW-DF2 was 26% off, mostly too low, and misses). The 14 free-energy barriers to a layer's decomposition on metals were 51% off, mostly too high, which misses, and is no better than guessing one value for all (rev-vdW-DF2 was 50% off, and misses). The worst was four times too high, in a perfect layer that left its fragments no free site, and 3 more layers gave no value. The 10 chances that a precursor reacts at a collision were 4.2 decades off, too high in 8, which misses, and is no better than guessing one value for all (rev-vdW-DF2 was 4.0 decades off, too high in 8, and misses). About half of those references are our estimates from the dose that saturates a face, whereas the calculation is for its best site. The 12 chances that H₂ or CH₄ reacts at a collision with a metal were 1.6 decades off, too high in 12, which passes (rev-vdW-DF2 was 1.0 decades off, too high in 10, and passes). The 43 full layers' densities were 27% off, which misses. On metals the outcome was right for 42 of 43 molecules that react on heating, and 18 of 27 that leave whole, which misses. Another 5 of its slowest cases hadn't ended. No rate was checked for a precursor of Mo, Ru or Hf, on a native oxide, or for any precursor on a layer.", "In r²SCAN+rVV10, 39 bound states moved by 0.02 eV on average (1% of the binding), and by 0.2 eV at most. The tops of 34 fastest reactions moved by 0.11 eV (11% of the barrier): four were lower by 0.1 to 0.5 eV, and three were higher, the worst by 0.8 and 1.2 eV. Once a slower reaction's top fell by 0.5 eV, which made it the fastest. Both searches share their potentials and their rules for sites, so they can miss the same path.", "Outside the rates, energies are electronic ones, extrapolated to no smearing, with no zero-point, thermal or entropy terms and no spin–orbit coupling. They hold for this slab and coverage, and the slab's size wasn't varied for this case.", "The face is one ideal slab, without steps, defects or impurities other than any that its description names, and it carries one such molecule in each cell.", "These are calculated steps on ideal slabs, and no forecast of whether or where a film grows, even where the methods agree. A rule that we built on such steps called 22 of 50 published cases of selective deposition rightly (44%), where always saying “no selectivity” gets 25."], "doubts": ["This is one patch of 1.5 nm² of one glass, whose sites differ from each other and from other patches'. All of its W is W(VI), where a real native oxide has lower oxides and the metal beneath it, which can take or give electrons.", "Some of these results are doubtful; see the notes after them."], "binding": {"value": {"quantity": "adsorption energy, which is negative where it binds. With its sign turned it's the barrier to desorption, if none lies in the way of adsorption", "eV": {"r²SCAN+rVV10": -0.52, "HSE06-D3(BJ)": -0.59, "optB88-vdW": -0.37, "rev-vdW-DF2": -0.39}, "agreement": "The slab's 4 methods with dispersion agree on the sign, and span 0.22 eV, or 42% of r²SCAN+rVV10's value."}, "held_by": "2 bonds between its H and the face's Mo", "shortest_distances_Å": {"its H to the face's Mo": 1.72}, "its_most_stretched_bond": "H–H, by 31%", "states": {"the surface alone": {"bonded_neighbours_Å": {"Mo105": "H117 1.67, H116 1.68, O56 1.87, O100 2.21, C109 2.25, C110 2.25, C108 2.32, C106 2.33, C107 2.38"}, "bader_charges_e": {"Mo105": 1.77}, "moments_muB": {"cell": 0.0, "Mo105": -0.56, "W73": 0.31, "W33": 0.11}, "gap_eV": {"r²SCAN+rVV10": 0.18, "HSE06-D3(BJ)": 0.54}, "band_edges_from_the_vacuum_eV": {"r²SCAN+rVV10": {"highest_filled": -4.27, "lowest_empty": -4.09}, "HSE06-D3(BJ)": {"highest_filled": -4.48, "lowest_empty": -3.95}}, "dipole_e_Å": 1.39}, "the free molecule": {"bonded_neighbours_Å": {"H118": "H119 0.74", "H119": "H118 0.74"}, "bader_charges_e": {"H118": 0.0, "H119": 0.0}, "homo_lumo_gap_eV": {"r²SCAN+rVV10": 10.91, "HSE06-D3(BJ)": 11.49}}, "the bound molecule": {"bonded_neighbours_Å": {"Mo105": "H117 1.66, H116 1.70, H118 1.72, H119 1.74, O56 2.08, O100 2.29, C107 2.25, C106 2.26, C108 2.31, C110 2.34, C109 2.38", "H118": "H119 0.97, Mo105 1.72", "H119": "H118 0.97, Mo105 1.74"}, "bader_charges_e": {"Mo105": 1.58, "H118": -0.03, "H119": -0.09, "sum over the atoms from the gas": -0.11}, "gap_eV": {"r²SCAN+rVV10": 1.08, "HSE06-D3(BJ)": 1.78}, "dipole_e_Å": 1.03}}, "vibrations": {"method": "r²SCAN+rVV10, harmonic, with imaginary wavenumbers written as negative", "moving_atoms": "H2", "zero_point_energy_less_the_reactants_eV": 0.16, "wavenumbers_per_cm": [2144, 1957, 897, 853, 688, 466]}, "positions_Å": "Mo105 8.86 4.46 18.27; H118 8.05 3.97 19.72; H119 7.37 4.40 19.18"}, "notes_on_the_binding": ["HSE06-D3(BJ)'s values are less sure, since the program warned of the surface alone and the bound molecule (dispersion reference change)."], "reactions": [{"sort": "scission of its H–H bond across the fragment's bond to the face", "equation": "MoH₂(C₅H₅)* + H₂ → MoH₃(C₅H₅)* + H*, with that H on an atom that held the fragment", "outcome": "DFT joined no sound path from the reactants to the product. A proposed top converged to a saddle, which wasn't followed down. The product has a lower form, which a learned potential found and DFT relaxed, and the way to it wasn't calculated. The reaction energy is that form's.", "doubts": ["Some of these results are doubtful; see the notes after them."], "values": [{"quantity": "barrier, from the bound molecule to the highest saddle", "eV": {"r²SCAN+rVV10": 1.18, "HSE06-D3(BJ)": 1.25, "optB88-vdW": 1.17, "rev-vdW-DF2": 1.17}, "agreement": "The slab's 4 methods with dispersion span 0.08 eV, or 7% of r²SCAN+rVV10's value."}, {"quantity": "energy of the highest saddle, from the reactants apart", "eV": {"r²SCAN+rVV10": 0.66, "HSE06-D3(BJ)": 0.66, "optB88-vdW": 0.8, "rev-vdW-DF2": 0.78}, "agreement": "The slab's 4 methods with dispersion agree on the sign, and span 0.14 eV, or 21% of r²SCAN+rVV10's value."}, {"quantity": "reaction energy with all the products on the surface, from the reactants apart", "eV": {"r²SCAN+rVV10": -0.46, "HSE06-D3(BJ)": -0.63, "optB88-vdW": -0.19, "rev-vdW-DF2": -0.21}, "agreement": "The slab's 4 methods with dispersion agree on the sign, and span 0.44 eV, or 96% of r²SCAN+rVV10's value."}], "notes": ["HSE06-D3(BJ)'s values are less sure, since the program warned of the surface before the step, the adsorbed complex, the surface after the step, the saddle and the settled product (dispersion reference change, gap may close).", "optB88-vdW's values are less sure, since the program warned of the settled product (changed order).", "rev-vdW-DF2's values are less sure, since the program warned of the settled product (changed order)."], "states": [{"state": "the saddle", "lengths_Å": {"H119–O56": 1.26, "Mo105–H118": 1.82, "H118–H119": 1.02, "Mo105–O56": 2.13}, "imaginary_wavenumber_per_cm": 1189, "bonded_neighbours_Å": {"O56": "W73 1.88, Mo105 2.13", "Mo105": "H117 1.67, H116 1.68, H118 1.82, H119 1.92, O56 2.13, O100 2.16, C109 2.29, C110 2.29, C106 2.30, C108 2.31, C107 2.31", "H118": "Mo105 1.82", "H119": "Mo105 1.92"}, "bader_charges_e": {"O56": -1.12, "Mo105": 1.71, "H118": -0.27, "H119": 0.4}, "moments_muB": {"cell": 0.0, "Mo105": -0.77, "W69": 0.23, "W45": 0.21}, "gap_eV": {"r²SCAN+rVV10": 0.12, "HSE06-D3(BJ)": 0.51}, "dipole_e_Å": 1.33}, {"state": "the settled product", "bonded_neighbours_Å": {"O56": "H119 0.97, Mo105 2.08, W73 2.08", "Mo105": "H118 1.66, H117 1.74, H116 1.74, O56 2.08, O100 2.21, O8 2.27, C109 2.24, C110 2.27, C108 2.28, C106 2.34, C107 2.36", "H118": "Mo105 1.66", "H119": "O56 0.97"}, "bader_charges_e": {"O56": -1.23, "Mo105": 1.73, "H118": -0.21, "H119": 0.63}, "moments_muB": {"cell": 2.0, "W17": 0.5, "W69": 0.35, "W33": 0.19, "W41": 0.15}, "gap_eV": {"r²SCAN+rVV10": 0.3, "HSE06-D3(BJ)": 0.74}, "dipole_e_Å": 1.45}], "vibrations_at_its_top": {"method": "r²SCAN+rVV10, harmonic, with imaginary wavenumbers written as negative", "moving_atoms": "H2O", "zero_point_energy_less_the_reactants_eV": 0.12, "wavenumbers_per_cm": [1857, 1732, 1179, 1045, 683, 658, 322, 271, -1170]}, "positions_Å": {"the saddle": "O56 10.00 3.73 16.57; W73 10.17 3.68 14.69; Mo105 8.88 4.58 18.17; H118 8.70 2.78 18.08; H119 9.33 2.94 17.29", "the settled product": "O56 9.96 3.44 16.60; W73 10.17 3.49 14.53; Mo105 9.39 5.34 17.23; H118 8.55 4.69 18.51; H119 10.27 2.68 17.11"}, "notes_on_the_results": {"doubts": ["Its saddle is DFT's version of a proposed path's top, and wasn't joined to the reactants and the product, so a higher one may lie on the way.", "The program warned of the electronic state or energy of the settled product (changed order)."]}}, {"sort": "transfer of its hydrogen to the fragment's C₅H₅", "equation": "MoH₂(C₅H₅)* + H₂ → MoH₃* + CpH", "reacting_bonds": {"where_the_product's_search_began": "at the grafted Mo, with the molecule's hydrogen going straight to the C₅H₅", "bonds_to_form": ["H119–C106", "Mo105–H118"], "bonds_to_break": ["H118–H119"], "bonds_free_to_break_or_stay": ["Mo105–C106", "Mo105–C107", "Mo105–C108", "Mo105–C109", "Mo105–C110"]}, "outcome": "No path for this step was found, so the barrier is unknown. The search ended thus: “The search hadn't ended after 540 DFT calculations.” The product is the lowest that a separate search with the potential found, relaxed by DFT.", "values": [{"quantity": "reaction energy with the by-product in the gas, from the reactants apart", "eV": {"r²SCAN+rVV10": 1.83, "HSE06-D3(BJ)": 1.85, "optB88-vdW": 1.67, "rev-vdW-DF2": 1.62}, "agreement": "The slab's 4 methods with dispersion agree on the sign, and span 0.23 eV, or 13% of r²SCAN+rVV10's value."}], "notes": ["HSE06-D3(BJ)'s values are less sure, since the program warned of the surface before the step and the surface after the step (dispersion reference change)."], "states": [{"state": "the surface after the step", "is": "a minimum", "lengths_Å": {"Mo105–H118": 1.67}, "bonded_neighbours_Å": {"Mo105": "H118 1.67, H116 1.78, H117 1.79, O56 1.73, O52 2.00, O100 2.04", "H118": "Mo105 1.67"}, "bader_charges_e": {"Mo105": 1.98, "H118": -0.26}, "moments_muB": {"cell": 0.0, "W41": -0.35, "W33": 0.22, "W81": 0.17, "W17": -0.15}, "gap_eV": {"r²SCAN+rVV10": 0.16, "HSE06-D3(BJ)": 0.54}, "band_edges_from_the_vacuum_eV": {"r²SCAN+rVV10": {"highest_filled": -5.2, "lowest_empty": -5.05}, "HSE06-D3(BJ)": {"highest_filled": -5.32, "lowest_empty": -4.78}}, "dipole_e_Å": 0.64, "other_bonds_since_the_reactants": "O52–Mo105 and H116–H117 formed"}]}], "rates": {"about": "Rates are by transition-state theory, from each named method's energies on r²SCAN+rVV10's structures, with a value for each temperature. The spread is the range of the methods' logarithms. rev-vdW-DF2 and optB88-vdW are close kin, so their agreement shows little. Gases are ideal, with their translation, rigid rotation, symmetry number and spin. Calculated vibrations are r²SCAN+rVV10's harmonic ones, of the whole molecule and of the surface's light atoms that it engages. A small imaginary one counts as real, and any under 50 cm⁻¹ is raised to that. Estimated vibrations come from a rule of ours, which turns a gas's rigid motions into soft vibrations and is fitted to calculated ones, so their prefactors are only typical ones. On 919 calculated states, most of them outside that fit, it misses the free energy's thermal part by 12% on average (about 13-fold in a rate at 280 °C), and by far more with bulky ligands, so it's shifted to match a like calculated state where there is one. Every site is taken to cover 0.2 nm², to match the calculated one, to ignore its neighbours and to trap each molecule that strikes it while it's empty. Desorption follows from that by detailed balance. “At once” marks a constant over kT/h, about 10¹³ s⁻¹, where this theory fails and no spread is given. A reaction's rate is how fast an unreacted site is converted for good, if that were its only reaction. A product can fall back until its by-product leaves, or until a further step uses it up, which is assumed to take a second. Only the time that a site spends unreacted is counted, so a rate can exceed that step's. The rate includes the wait for a molecule, so it can't exceed the collisions, and methods that all reach that limit may still differ on the barrier. Tunnelling, other conformers and a weakly bound molecule's free gliding are left out, so the spread isn't the whole error. These are single steps on an ideal face, and not rates of growth.", "celsius": [150, 250, 350, 450], "gas_pressure_Pa": 10, "log10_collisions_with_a_site_per_second": [5.3, 5.2, 5.2, 5.1], "the_whole_molecule": {"vibrations": "calculated", "entropy_of_adsorption_J_per_mol_K_at_250_C_and_1_bar": -130, "desorption": {"log10_prefactor_per_second_at_250_C": 15.8, "arrhenius_activation_energy_eV_at_250_C": {"r²SCAN+rVV10": 0.43, "rev-vdW-DF2": 0.3, "HSE06-D3(BJ)": 0.5}, "log10_rate_constant_per_second": {"r²SCAN+rVV10": [10.6, 11.6, 12.3, 12.8], "rev-vdW-DF2": [12.2, 12.8, "at once", "at once"], "optB88-vdW": [12.4, "at once", "at once", "at once"], "HSE06-D3(BJ)": [9.8, 10.9, 11.7, 12.3], "spread": [2.6, null, null, null]}}, "log10_share_of_sites_taken_if_it_did_not_react": {"r²SCAN+rVV10": [-5.4, -6.4, -7.1, -7.6], "rev-vdW-DF2": [-6.9, -7.6, -8.1, -8.5], "optB88-vdW": [-7.1, -7.8, -8.3, -8.6], "HSE06-D3(BJ)": [-4.5, -5.7, -6.5, -7.1], "spread": [2.6, 2.1, 1.8, 1.5]}}, "reactions": [{"equation": "MoH₂(C₅H₅)* + H₂ → MoH₃(C₅H₅)* + H*, with that H on an atom that held the fragment", "note": "By r²SCAN+rVV10 at 150 °C its product mostly falls back, so its rate rests on the assumed further step, and would be higher if that is quicker.", "vibrations": "calculated", "over_its_transition_state_from_the_bound_molecule": {"log10_prefactor_per_second_at_250_C": 13.1, "arrhenius_activation_energy_eV_at_250_C": {"r²SCAN+rVV10": 1.16, "rev-vdW-DF2": 1.15, "optB88-vdW": 1.15, "HSE06-D3(BJ)": 1.23}, "log10_rate_constant_per_second": {"r²SCAN+rVV10": [-0.7, 1.9, 3.7, 5.0], "rev-vdW-DF2": [-0.6, 2.0, 3.8, 5.1], "optB88-vdW": [-0.6, 2.0, 3.8, 5.0], "HSE06-D3(BJ)": [-1.6, 1.2, 3.1, 4.5], "spread": [1.0, 0.8, 0.7, 0.6]}}, "log10_reverse_rate_constant_per_second": {"r²SCAN+rVV10": [1.3, 3.5, 5.0, 6.0], "rev-vdW-DF2": [2.9, 4.7, 6.0, 7.0], "optB88-vdW": [2.9, 4.8, 6.0, 7.0], "HSE06-D3(BJ)": [-0.7, 1.8, 3.6, 4.9], "spread": [3.6, 3.0, 2.4, 2.1]}, "log10_rate_of_first_reaching_its_product_per_site_per_second": {"r²SCAN+rVV10": [-6.1, -4.5, -3.4, -2.6], "rev-vdW-DF2": [-7.5, -5.7, -4.4, -3.5], "optB88-vdW": [-7.8, -5.9, -4.5, -3.6], "HSE06-D3(BJ)": [-6.2, -4.5, -3.4, -2.6], "spread": [1.7, 1.4, 1.1, 1.0]}, "log10_rate_per_site_per_second_if_it_were_the_only_reaction": {"r²SCAN+rVV10": [-7.4, -8.0, -8.4, -8.7], "rev-vdW-DF2": [-10.4, -10.4, -10.4, -10.4], "optB88-vdW": [-10.7, -10.6, -10.6, -10.6], "HSE06-D3(BJ)": [-6.2, -6.4, -7.0, -7.5], "spread": [4.5, 4.2, 3.6, 3.1]}}, {"equation": "MoH₂(C₅H₅)* + H₂ → MoH₃* + CpH", "note": "No path was found, so it has no rate."}]}, "notes_on_the_results": {"doubts": ["The fragment is taken as given. By r²SCAN+rVV10 at 250 °C and 10 Pa it forms at 10^-1.2 s⁻¹ for each site.", "The bound molecule has a bond far longer than in the gas (H–H, by 31%), so it's only loosely called whole.", "D3's coefficients for W switch near these structures, by a step of about 0.13 eV for each such atom, so HSE06-D3(BJ)'s values are less sure."]}, "run_times": ["r²SCAN+rVV10 relaxation, with the learned potential PET-MAD choosing the steps, 16 runs (108 to 119 atoms): 108 to 5,119 s each on 16 vCPUs (AMD EPYC, Intel Xeon).", "r²SCAN+rVV10 single point, with a search for lower electronic states, 18 runs (108 to 119 atoms): 89 to 948 s each on 16 vCPUs (AMD EPYC, Intel Xeon).", "r²SCAN+rVV10 relaxation of a molecule in the DFT code, with the learned potential PET-MAD choosing the steps, 2 runs (2 to 11 atoms): 13 to 53 s each on 8 vCPUs (AMD EPYC, Intel Xeon).", "r²SCAN+rVV10 single point of a molecule in the DFT code, with a search for lower electronic states, 2 runs (2 to 11 atoms): 18 to 101 s each on 8 vCPUs (AMD EPYC, Intel Xeon).", "search for the step's paths with the learned potential PET-MAD and D3(BJ), 2 runs (119 atoms): 3,080 to 6,612 s each on 16 vCPUs (AMD EPYC, Intel Xeon).", "first guesses at the step's saddles with the learned potential PET-MAD and D3(BJ), 2 runs (119 atoms): 493 to 632 s each on 16 vCPUs (AMD EPYC).", "searches for saddles and their ends with a learned potential, and not DFT, 5 runs (119 atoms): 19 to 550 s each on one shared H100.", "turning groups about their bonds, with no energies: 3 s on 4 vCPUs (AMD EPYC).", "checks of the proposed structures with the learned potential PET-MAD and D3(BJ) (119 atoms): 832 s on 8 vCPUs (AMD EPYC).", "r²SCAN+rVV10 search for saddles and their ends in the DFT code, with the learned potential PET-MAD choosing the steps, 2 runs (119 atoms): 16,775 to 17,528 s each on 32 vCPUs (AMD EPYC, Intel Xeon).", "search for the lowest product with the learned potential PET-MAD and D3(BJ), 2 runs (119 atoms): 461 to 1,073 s each on 16 vCPUs (AMD EPYC, Intel Xeon).", "r²SCAN+rVV10 search near a path's top in the DFT code, with the learned potential PET-MAD choosing the steps, 3 runs (119 atoms): 442 to 4,452 s each on 16 vCPUs (AMD EPYC, Intel Xeon).", "rev-vdW-DF2 single point, with a search for lower electronic states, 7 runs (108 to 119 atoms): 110 to 356 s each on 16 vCPUs (AMD EPYC, Intel Xeon).", "optB88-vdW single point, with a search for lower electronic states, 7 runs (108 to 119 atoms): 110 to 475 s each on 16 vCPUs (AMD EPYC, Intel Xeon).", "HSE06-D3(BJ) single point, with a search for lower electronic states, 7 runs (108 to 119 atoms): 348 to 1,569 s each on 16 vCPUs (AMD EPYC, Intel Xeon).", "anneals by molecular dynamics, and relaxations with a learned potential, and not DFT, 2 runs (108 to 119 atoms): 31 to 76 s each on one shared H100.", "rev-vdW-DF2 single point of a molecule in the DFT code, with a search for lower electronic states, 2 runs (2 to 11 atoms): 10 to 62 s each on 8 vCPUs (AMD EPYC, Intel Xeon).", "optB88-vdW single point of a molecule in the DFT code, with a search for lower electronic states, 2 runs (2 to 11 atoms): 10 to 63 s each on 8 vCPUs (AMD EPYC, Intel Xeon).", "HSE06-D3(BJ) single point of a molecule in the DFT code, with a search for lower electronic states, 2 runs (2 to 11 atoms): 9 to 78 s each on 8 vCPUs (AMD EPYC, Intel Xeon).", "r²SCAN+rVV10 force constants by finite differences in the DFT code, 6 runs (117 to 119 atoms): 220 to 1,826 s each on 16 vCPUs (AMD EPYC, Intel Xeon).", "r²SCAN+rVV10 force constants by finite differences in the DFT code (2 atoms): 25 s on 8 vCPUs (AMD EPYC)."]}